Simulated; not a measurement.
{"property": "core-level binding energies and their shifts (XPS)", "surface": "bare Ru(0001)", "species": "N2 (nitrogen), adsorbed whole. 1 of its N is bonded to 1 Ru of the surface.", "structure_from": "r²SCAN+rVV10 in our DFT code relaxed it, after a search with a learned potential. It's the lowest structure found in which the adsorbate stays whole, and its reactions, which may lead lower, weren't searched for. In that functional it lies at -0.82 eV from the clean slab and the free adsorbate.", "series": ["Core levels after adsorption of light diatomic gases on bare Ru(0001), changing the molecule", "Core levels after adsorption of N2 on the close-packed faces of bare metals, changing the metal", "Core levels after adsorption of N2 on the metals, nitrides and oxides that meet in selective deposition, changing the surface", "Core levels after adsorption of N2 on Ru(0001), changing how the surface is ended"], "slab": "The slab was cut from the bulk crystal, with 4 atomic layers. The lowest 2 are held at the bulk's places. Here its cell has 64 Ru and 2 N in all, on 1.01 nm², which makes 0.99 of the added species per nm².", "definition": "A binding energy is the energy that takes one electron out of that atom's core shell, with the other electrons relaxed and the nuclei held, as in the main line of an X-ray photoelectron spectrum (XPS). It counts from the Fermi level. For a shift from a gas, the clean face's work function is added. A shift is this line less the other, so that a positive one is a higher binding energy. Its initial-state part is the change in the depth of the shell's Kohn–Sham level without a hole, and its final-state part is the rest, which is negative where the hole is better screened. Satellites, multiplets and vibrations are left out.", "method": "Plane-wave PAW DFT in VASP 6.6.1, in r²SCAN, RPBE and PBEsol, all on that one structure, with a cutoff of 450 eV, real-space projectors, Gaussian smearing of 0.15 eV, a shifted 3×3 mesh, and the Coulomb kernel cut off across the vacuum. The PAW files are Ru and N_GW. Each energy is the difference of two self-consistent total energies, with and without the hole (ΔSCF). The hole is spherical and has no spin, and the rest of the core is frozen. The runs have no spin. The electron goes to the Fermi level. Our own classical correction, for a charge and its mirror image with the calculated dipole, takes out the repulsion of the hole's periodic images. Charges are Bader's, from critic2, and count the hole's own. They're only a rough guide to a shift, since a hole makes its atom's basin swell, and the border between two atoms of one element moves easily. So a species' gain of Bader electrons overstates what the hole draws from the slab, most of all where its atom is bonded to the surface. A bond here is a distance within about 0.4 Å of the sum of two covalent radii.", "scale": "The calculation gives only differences, so each functional is made to match one measured line of each element, which no shift depends on: N 1s at 405.52 eV in NH3 gas (as given by Jana and Herbert, 2023); Ru 3d5/2 at 280 eV from the Fermi level in ruthenium (as given by the X-Ray Data Booklet).", "known_errors": "Our lab check was on faces of metals, clean and with atoms or small molecules. r²SCAN missed 19 measured shifts of the substrate's own top atoms by 0.07 eV on average, or 20% of their mean size (RPBE by 0.06 eV and PBEsol by 0.06 eV), and by 0.1 at most, and had the right sign in 15 of the 15 of 0.2 eV or more. It missed 34 binding energies by 0.20 eV on average, or 0.05% (RPBE by 0.26 eV and PBEsol by 0.27 eV), and by 0.7 at most. In a change of those from one species or surface to another it missed by 0.29 eV, or 23% of the changes' mean size. That met our own marks. On the molecules by which we chose the PAW files, r²SCAN's shifts differed on average from those of all-electron PySCF, whose whole core relaxes, by 0.04 eV for N (1%; 8 molecules; 0.02 eV in the final-state part alone) and 0.34 eV for Ru (5%; 3 molecules; 0.07 eV in the final-state part alone). In tests on Al, Cu or Ru, a line moved by 0.02 eV on average and 0.07 at most with the holes twice as far apart, at the same coverage (6 holes, in PBEsol); by 0.01 eV on average and 0.02 at most with a finer k-mesh (6 holes, in PBEsol); by 0.04 eV on average and 0.14 at most with a cutoff of 600 eV and exact projectors (6 holes, in r²SCAN). At the top of a tall species the holes' distance moved one by 0.11 eV. No thicker slab of a metal was tested. No shift of a surface species from a free molecule was checked against measurements, and such a one also has the error of the face's vacuum level. The lines are for this coverage, and include the field of the species in the other cells. In three PBEsol tests outside metals, a quarter of the coverage moved a line by 0.14 to 0.37 eV, or 14 to 27% of the species' change to the vacuum level. A line also depends on its structure: bonds 0.02 Å shorter moved one molecule's Hf 4f by 0.22 eV.", "substrate": {"about": "Its own lines are of a hole in a supercell of 96 atoms of the bulk crystal, at the slab's calculated lattice. The scales' crystals have lattices of their own, so even a pure metal's line can differ a little from the one that sets its scale.", "binding_energy_eV": {"Ru 3d5/2": {"r²SCAN": 279.99, "RPBE": 280.0, "PBEsol": 279.99}}, "clean_face's_work_function_eV": {"r²SCAN": 5.05, "RPBE": 4.87, "PBEsol": 5.17}, "work_function_with_the_species_in_r²SCAN_eV": 5.09}, "lines": [{"line": "N 1s", "atom": "N1", "which_is": "N in N2, bonded to N, and to Ru of the surface", "atoms_like_it_with_itself": 1, "bond_lengths_ang": {"N": [1.11], "surface Ru": [1.97]}, "height_over_the_clean_face's_outermost_heavy_atom_ang": 2.1, "binding_energy_eV": {"r²SCAN": 400.33, "RPBE": 400.12, "PBEsol": 400.29}, "shifts": [{"from": "free N2's N bonded to N", "eV": {"r²SCAN": -4.51, "RPBE": -4.69, "PBEsol": -4.42}, "initial-state_part_in_r²SCAN_eV": 1.0, "final-state_part_in_r²SCAN_eV": -5.51}], "in_r²SCAN": {"bader_charge_without_and_with_the_hole_e": [-0.55, -0.81], "species'_gain_of_bader_electrons_with_the_hole": 0.92, "correction_for_the_hole's_images_already_included_eV": 0.0}}, {"line": "N 1s", "atom": "N2", "which_is": "N in N2, bonded to N", "atoms_like_it_with_itself": 1, "bond_lengths_ang": {"N": [1.11]}, "height_over_the_clean_face's_outermost_heavy_atom_ang": 3.2, "binding_energy_eV": {"r²SCAN": 398.66, "RPBE": 398.54, "PBEsol": 398.65}, "shifts": [{"from": "free N2's N bonded to N", "eV": {"r²SCAN": -6.17, "RPBE": -6.27, "PBEsol": -6.06}, "initial-state_part_in_r²SCAN_eV": -0.02, "final-state_part_in_r²SCAN_eV": -6.15}], "in_r²SCAN": {"bader_charge_without_and_with_the_hole_e": [0.33, -0.65], "species'_gain_of_bader_electrons_with_the_hole": 1.01, "correction_for_the_hole's_images_already_included_eV": 0.0}}, {"line": "Ru 3d5/2", "atom": "Ru3", "which_is": "surface Ru bonded to 9 Ru, and to N of the species", "atoms_like_it_with_itself": 1, "bond_lengths_ang": {"Ru": "2.67 to 2.73", "species N": [1.97]}, "height_over_the_clean_face's_outermost_heavy_atom_ang": 0.1, "binding_energy_eV": {"r²SCAN": 279.88, "RPBE": 279.89, "PBEsol": 279.9}, "shifts": [{"from": "the substrate's own line", "eV": {"r²SCAN": -0.11, "RPBE": -0.1, "PBEsol": -0.1}, "initial-state_part_in_r²SCAN_eV": -0.15, "final-state_part_in_r²SCAN_eV": 0.04}], "in_r²SCAN": {"bader_charge_without_and_with_the_hole_e": [0.12, -0.16], "correction_for_the_hole's_images_already_included_eV": 0.0}}], "agreement_of_the_functionals": {"shifts_whose_sign_they_agree_on": 2, "shifts_whose_sign_they_disagree_on": 0, "other_shifts_within_0.1_eV_of_zero_in_one_or_more": 1, "their_mean_span": "0.17 eV, or 5% of the shifts' mean size"}, "clean_face's_top_atoms'_binding_energies_in_r²SCAN_eV": ["Ru bonded to 9 Ru, 0.0 Å deep: 279.65", "Ru bonded to 12 Ru, 2.0 Å deep: 280.16"], "structure": {"about": "In Å, with z along the outward normal. The atoms with lines are numbered, and the rest of the species and the slab's nearest atoms follow.", "cell_ang": [[10.788, 0.0, 0.0], [-5.394, 9.343, 0.0], [0.0, 0.0, 20.0]], "atoms": ["N1 0.00 0.00 0.00", "N2 0.00 0.01 1.11", "Ru3 0.00 -0.01 -1.97", "Ru 0.01 -1.57 -4.14", "Ru -1.34 0.77 -4.14", "Ru 1.36 0.77 -4.14", "Ru -1.36 2.35 -2.09", "Ru 1.36 -2.37 -2.09", "Ru 2.73 -0.01 -2.09", "Ru -2.72 -0.01 -2.09", "Ru 1.37 2.35 -2.09", "Ru -1.35 -2.37 -2.09"]}, "run_times": ["the ground state of a slab in VASP, in PBEsol and then RPBE and then r²SCAN (66 atoms): 1,151 s on 16 vCPUs (AMD EPYC).", "a core hole of a slab in VASP, in PBEsol and then RPBE and then r²SCAN, 3 runs (66 atoms): 1,303 to 1,486 s each on 16 vCPUs (AMD EPYC, Intel Xeon)."]}